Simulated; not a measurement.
{"formula": "WO(P2O7)", "space_group": "C2/m", "property": "orbital make-up of the electronic states", "method": {"name": "r²SCAN+rVV10, with Löwdin's projections of the states", "program": "our DFT code", "known_error": "In our tests on 61 crystals, our DFT code and VASP agreed within 0.05 eV on a centre and 1 point on a share nine times in ten, but another choice of orbitals often changes a share by 10 to 60% of itself, and typically moves a centre by 0.1 eV, or by 0.3 for an early metal's d and 0.7 for a metal's p."}, "notes": ["Our DFT code projects the states on free atoms' orbitals, made orthogonal by Löwdin's method, and our own script averages over energy, so counts and shares are approximate.", "A shell's centre is the mean energy of the middle 80% of its filled states, over all its element's atoms, and its marks are the means around their 10% and 90% points. Its count includes its share of the bonds, so a formally empty shell has one too.", "What a shell has below the lowest energy that is counted, as in the 2s bands of N, O and F, is left out, so its count can be short.", "Energies are from the valence-band top, and states are counted down to −12 eV. A shell may have gaps between its marks, so its centre is a mean and needn't be a level. Weight in a distant band can pull a mark far out, and the centre too.", "The shares of the highest filled and the lowest empty state are means over any states that are degenerate with them. Those within 0.3 eV can differ, since a flatter band nearby can outweigh that state.", "The rest of the states lies in shells that aren't named, such as most elements' outer s, or in no orbital, as between the atoms. Most metals' empty p shells aren't projected on, so their neighbours' counts and shares take in part of that weight.", "These states are calculated without spin–orbit coupling, which would split W 5d.", "The remaining notes are on the crystal's structure and ground state.", "The gap in r²SCAN+rVV10 is typically 20 to 30% too narrow, by our tests."], "structure": {"cell": {"a": 15.391, "b": 5.148, "c": 6.901, "beta": 102.55}, "sites": [["W", "4i", 0.0996, 0, 0.2943], ["P", "4i", 0.3365, 0, 0.9531], ["P", "4i", 0.3406, 0, 0.3866], ["O", "4i", 0.0126, 0, 0.7554], ["O", "4i", 0.2424, 0, 0.3611], ["O", "4i", 0.2399, 0, 0.8814], ["O", "4i", 0.3733, 0, 0.1872], ["O", "8j", 0.112, 0.2648, 0.1088], ["O", "8j", 0.1141, 0.2621, 0.5012]], "relaxed_in": "r²SCAN+rVV10", "starting_structure": "a calculated one from the Materials Project"}, "values": {"filled_shells": {"W 5d": {"electrons_per_atom": 3.1, "centre_eV": -4.84, "lower_mark_eV": -8.3, "upper_mark_eV": -2.3}, "P 3p": {"electrons_per_atom": 1.1, "centre_eV": -5.86, "lower_mark_eV": -9.7, "upper_mark_eV": -2.0}, "O 2p": {"electrons_per_atom": 4.9, "centre_eV": -3.28, "lower_mark_eV": -7.6, "upper_mark_eV": -0.7}}, "shares_within_0.3_eV_of_the_valence_band_top_percent": {"O 2p": 96, "P 3p": 2, "the rest": 2}, "shares_within_0.3_eV_of_the_conduction_band_bottom_percent": {"W 5d": 69, "O 2p": 20, "P 3p": 5, "the rest": 6}, "shares_of_the_highest_filled_state_percent": {"O 2p": 97, "P 3p": 2, "the rest": 2}, "shares_of_the_lowest_empty_state_percent": {"W 5d": 70, "O 2p": 18, "P 3p": 5, "the rest": 7}}, "ground_state": {"method": "r²SCAN+rVV10", "program": "our DFT code", "energy_above_hull_meV_per_atom": 0, "magnetic_order": "none"}, "run_times": {"this_property": ["Our DFT code, r²SCAN+rVV10 single point with density of states (22 atoms, 100 k-points, 1,296-point k-mesh for the density of states): 89 s on 16 vCPUs (AMD EPYC)."]}}